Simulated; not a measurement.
{"formula": "Sr3Ca5Mn8O23", "space_group": "Pm", "property": "relaxed structure and formation energy", "method": {"name": "r²SCAN+U (U = 1.7 eV on Mn)", "program": "dft", "known_error": "On oxides and halides with a U in our tests, it missed measured formation enthalpies by 0.03 eV per atom and volumes by 1% on average. Its competing phases and elements may have used any of our builds. Put on one zero, their energies agreed within 0.13 meV per atom in nine of ten, but about one magnetic run in fifty ended in another state."}, "notes": ["The hull is built from a list of measured and predicted phases of these elements, in the same method. Most of those were relaxed by a learned potential and then loosely by DFT, which in a few left the potential's cell as it was.", "The energies of the metals with a U, and of O₂, F₂ and Cl₂, each have a shift that is fitted to measured formation enthalpies.", "The states at the Fermi level are averaged over about 0.1 eV.", "A label such as Sr1 counts that element's sites, in the structure's order.", "The formation energy is relative to fcc Sr (ferromagnetic in r²SCAN, unlike the real metal; the moments lower that metal by about 8 meV per Sr atom), fcc Ca, Mn's fitted energy and O₂'s fitted energy.", "r²SCAN+U can choose the wrong magnetic order, or give one to a crystal that really has none."], "caution": "Some of these results are doubtful; see the notes after them.", "values": {"formation_energy_eV_per_atom": -2.529, "energy_above_hull_meV_per_atom": 50, "band_gap_eV": 0.0, "states_at_fermi_level_per_eV_per_atom": 0.06, "unenhanced_sommerfeld_coefficient_mJ_per_K2_per_mol_of_atoms": 0.14, "density_g_per_cm3": 4.88, "volume_Å3_per_atom": 11.08, "magnetic_order": "ferrimagnetic", "kind_of_order_is_decided_in_this_method": false, "net_moment_μB_per_formula_unit": 13.25, "dimensions_of_bonding": 3, "is_polar": true, "nearest_neighbours_Å": {"Mn–O": 1.85, "Ca–O": 2.37, "Sr–O": 2.46}, "neighbours": {"Sr1 and Sr2": "11 O at 2.46 to 3.06 Å", "Sr3": "12 O at 2.52 to 3.13 Å [SrO₁₂ cuboctahedron]", "Ca1": "11 O at 2.37 to 3.02 Å", "Ca2": "9 O (8 at 2.38 to 2.55 and 1 at 2.88 Å) [2 more O at 3.05 Å]", "Ca3": "10 O at 2.44 to 3.03 Å [2 more O at 3.22 Å]", "Ca4": "10 O at 2.39 to 2.81 Å [2 more O at 3.27 Å]", "Ca5": "12 O at 2.37 to 2.92 Å [distorted CaO₁₂ cuboctahedron]", "Mn1, Mn2 and Mn4": "6 O at 1.87 to 1.97 Å [MnO₆ octahedron, angles 86 to 94°]", "Mn3": "5 O at 1.85 to 1.92 Å [MnO₅ square pyramid]", "O1 and O3": "2 Mn at 1.93 Å (164° apart), 2 Sr at 2.46 to 2.87 Å and 2 Ca (1 at 2.39 to 2.55 and 1 at 2.88 to 2.89 Å)", "O2": "2 Mn at 1.94 Å (170° apart), 2 Ca at 2.41 and 2.42 Å and 2 Sr at 2.68 and 2.77 Å", "O4": "2 Mn at 1.91 Å (173° apart), 3 Ca (1 at 2.46, 1 at 2.57 and 1 at 2.68 Å) and 1 Sr at 2.52 Å", "O5": "2 Mn at 1.95 Å (164° apart), 3 Ca (1 at 2.37, 1 at 2.70 and 1 at 2.89 Å) and 1 Sr at 2.71 Å", "O6 and O7": "2 Mn at 1.85 to 1.95 Å (155 to 162° apart), 3 Ca (2 at 2.39 to 2.53 and 1 at 2.92 to 3.03 Å) and 1 Sr at 2.86 to 3.13 Å", "O8 and O13": "2 Mn at 1.89 to 1.94 Å (165 to 167° apart), 2 Sr at 2.49 to 2.64 Å and 2 Ca at 2.62 to 3.02 Å", "O9": "2 Mn at 1.89 Å (163° apart), 3 Ca (1 at 2.39, 1 at 2.52 and 1 at 2.68 Å) and 1 Sr at 2.99 Å", "O10": "2 Mn at 1.87 and 1.89 Å (161° apart) and 3 Ca (1 at 2.39, 1 at 2.57 and 1 at 2.59 Å)", "O11": "2 Mn at 1.87 and 1.93 Å (148° apart) and 3 Ca (1 at 2.37, 1 at 2.53 and 1 at 2.84 Å)", "O12": "2 Mn at 1.88 and 1.93 Å (153° apart), 2 Ca at 2.38 and 2.81 Å and 1 Sr at 2.64 Å", "O14 and O15": "2 Mn at 1.90 to 1.97 Å (164 to 168° apart), 1 Ca at 2.45 to 2.54 Å and 3 Sr at 2.48 to 3.06 Å"}, "shortest_distances_of_other_pairs_Å": {"Ca–Mn": 3.1, "Sr–Mn": 3.24, "Ca–Ca": 3.55, "Sr–Ca": 3.59, "Mn–Mn": 3.61, "Sr–Sr": 3.62}, "lowest_mixture_of_other_formulas": [{"formula": "SrMnO3", "space_group": "C222_1", "share_of_atoms": 0.385, "formation_energy_eV_per_atom": -2.551, "structure_is_from": "the Materials Project"}, {"formula": "Ca2MnO4", "space_group": "I4_1/acd", "share_of_atoms": 0.269, "formation_energy_eV_per_atom": -2.784, "structure_is_from": "the Materials Project"}, {"formula": "CaMn2O4", "space_group": "Pbcm", "share_of_atoms": 0.179, "formation_energy_eV_per_atom": -2.469}, {"formula": "Ca2Mn3O8", "space_group": "C2/m", "share_of_atoms": 0.167, "formation_energy_eV_per_atom": -2.432, "structure_is_from": "the Materials Project"}], "energy_above_that_mixture_meV_per_atom": 50}, "structure": {"cell": {"a": 7.504, "b": 7.69, "c": 7.488, "beta": 89.88}, "sites": [["Sr", "1a", 0, 0, 0], ["Sr", "1a", -0.0042, 0, 0.5164], ["Sr", "1b", 0.0081, 0.5, 0.0147], ["Ca", "1a", 0.479, 0, 0.99], ["Ca", "1a", 0.479, 0, 0.5006], ["Ca", "1b", 0.0204, 0.5, 0.5254], ["Ca", "1b", 0.4943, 0.5, 0.5388], ["Ca", "1b", 0.5006, 0.5, 0.0127], ["Mn", "2c", 0.2541, 0.249, 0.2619], ["Mn", "2c", 0.252, 0.2515, 0.7613], ["Mn", "2c", 0.7408, 0.2655, 0.267], ["Mn", "2c", 0.7461, 0.2491, 0.7603], ["O", "1a", 0.2215, 0, 0.2781], ["O", "1a", 0.2689, 0, 0.7465], ["O", "1a", 0.7289, 0, 0.7918], ["O", "1b", 0.2389, 0.5, 0.769], ["O", "1b", 0.286, 0.5, 0.2449], ["O", "1b", 0.6931, 0.5, 0.289], ["O", "1b", 0.7621, 0.5, 0.7238], ["O", "2c", 0.2279, 0.2357, 0.0119], ["O", "2c", 0.2856, 0.267, 0.5111], ["O", "2c", 0.5003, 0.2735, 0.7949], ["O", "2c", 0.5037, 0.1977, 0.2315], ["O", "2c", 0.7146, 0.2062, 0.5089], ["O", "2c", 0.775, 0.264, 0.0167], ["O", "2c", 0.9949, 0.2737, 0.2957], ["O", "2c", 0.9998, 0.2416, 0.7354]], "relaxed_in": "r²SCAN+U (U = 1.7 eV on Mn)", "before_relaxation": {"source": "a calculated one from the Materials Project", "space_group": "Pm", "cell": {"a": 7.65, "b": 7.666, "c": 7.733, "beta": 90.09}, "sites": [["Sr", "1a", 0, 0, 0], ["Sr", "1a", 0.0016, 0, 0.5174], ["Sr", "1b", 0.0009, 0.5, 0.0125], ["Ca", "1a", 0.4819, 0, 0.9983], ["Ca", "1a", 0.4906, 0, 0.5106], ["Ca", "1b", 0.022, 0.5, 0.5201], ["Ca", "1b", 0.4881, 0.5, 0.5322], ["Ca", "1b", 0.4892, 0.5, 0.0066], ["Mn", "2c", 0.2522, 0.2487, 0.2621], ["Mn", "2c", 0.2519, 0.2515, 0.7605], ["Mn", "2c", 0.7387, 0.2657, 0.2666], ["Mn", "2c", 0.7453, 0.2495, 0.758], ["O", "1a", 0.2042, 0, 0.2735], ["O", "1a", 0.2871, 0, 0.7444], ["O", "1a", 0.7059, 0, 0.7857], ["O", "1b", 0.2169, 0.5, 0.7711], ["O", "1b", 0.2927, 0.5, 0.2426], ["O", "1b", 0.6767, 0.5, 0.2835], ["O", "1b", 0.7819, 0.5, 0.7211], ["O", "2c", 0.2457, 0.234, 0.0107], ["O", "2c", 0.2686, 0.2717, 0.5105], ["O", "2c", 0.5001, 0.2965, 0.7747], ["O", "2c", 0.5019, 0.1858, 0.249], ["O", "2c", 0.7282, 0.2053, 0.5073], ["O", "2c", 0.7589, 0.2577, 0.0161], ["O", "2c", 0.9928, 0.2834, 0.2825], ["O", "2c", 0.9988, 0.2214, 0.7507]]}}, "notes_on_the_results": {"notes": ["DFT reaches this structure both by itself and after a learned potential has taken the relaxation's first steps. No distortion of lower symmetry was looked for, except any that an order of spins or orbitals brings, so the crystal may be unstable against one.", "Through its 11 O, Sr1 shares faces with 4 Sr, 2 Ca and 6 Mn, edges with 2 Mn, and corners with 11 Ca. Through its 11 O, Sr2 shares faces with 2 Sr, 4 Ca and 6 Mn, edges with 2 Mn, and corners with 4 Sr and 7 Ca. Through its 12 O, Sr3 shares faces with 2 Sr, 4 Ca and 8 Mn, and corners with 4 Sr and 8 Ca. Through its 9 to 12 O, each Ca shares faces with 0 to 4 Sr, 1 to 3 Ca and 2 to 8 Mn, edges with 1 to 4 Ca and 0 to 6 Mn, and corners with 3 to 8 Sr and 2 to 6 Ca. Through their 6 O, Mn1 and Mn2 each share faces with 3 Sr and 4 Ca, an edge with 1 Ca, and corners with 6 Mn (Mn–O–Mn 148 to 173°). Through its 5 O, Mn3 shares faces with 1 Sr and 1 Ca, edges with 2 Sr and 4 Ca, and corners with 5 Mn (Mn–O–Mn 148 to 165°). Through its 6 O, Mn4 shares faces with 3 Sr and 3 Ca, edges with 2 Ca, and corners with 6 Mn (Mn–O–Mn 153 to 168°).", "No other structure of this formula was found to lie lower.", "The magnetic order is undecided, since the lowest states are too close to rank with confidence.", "Occupations of the d shells' natural orbitals, out of 1 for each spin, with U = 1.7 eV on Mn: Mn1, majority 0.99 × 3, 0.60, 0.47 and minority 0.29, 0.26, 0.14 × 2, 0.12; Mn2, majority 0.99 × 3, 0.59, 0.44 and minority 0.30, 0.27, 0.15, 0.14 × 2; Mn3, majority 0.99 × 3, 0.77, 0.49 and minority 0.28, 0.20, 0.13, 0.12 × 2; Mn4, majority 0.99 × 3, 0.59, 0.47 and minority 0.29, 0.27, 0.14 × 2, 0.12.", "The electrons with a U may settle in several states, and this is the lowest that a search found in this cell.", "The crystal comes out as a metal with its U, which suits insulators: a U favours moments, and an order of charges or orbitals that would open a gap can be missed."]}, "run_times": {"relaxation_and_ground_state": ["The learned potential PET-OMat, first guess at the structure, which DFT may not use (39 atoms): 8 s on 4 vCPUs (Intel Xeon).", "r²SCAN+U single point, 70 runs: from 15 s (39 atoms, 16 k-points, spin-polarised, light settings) to 2.5 min (39 atoms, 200 k-points, spin-polarised) on 16 vCPUs (AMD EPYC), summing to 52 min.", "r²SCAN+U search for the lowest filling of the orbitals, 3 runs (39 atoms, 8 k-points, spin-polarised, light settings): 48 to 88 s each on 4 vCPUs (AMD EPYC), summing to 3.7 min.", "r²SCAN+U relaxation, 6 runs (spin-polarised): from 63 s (39 atoms, 36 k-points, 5 steps) to 3.9 min (39 atoms, 200 k-points, 4 steps) on 16 vCPUs (AMD EPYC), summing to 17 min.", "r²SCAN+U single point with band energies (39 atoms, 200 k-points, bands at 180 k-points, spin-polarised): 6.5 min on 16 vCPUs (AMD EPYC).", "Together these used 20 vCPU-hours."]}}